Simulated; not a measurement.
{"formula": "Tl3Pb2SbS6", "space_group": "C2/m", "property": "relaxed structure and formation energy", "method": {"name": "r²SCAN+rVV10", "program": "dft"}, "notes": ["A learned potential took the relaxation's first steps, and DFT finished it. No distortion of lower symmetry was looked for, except any that an order of spins or orbitals brings, so the crystal may be unstable against one.", "The values with spin–orbit coupling rest on a further run, with no atom moved. All the others leave it out. In our tests on four compounds of Pb, formation energies lay 0.12 eV per atom below measured enthalpies on average without the coupling, and 0.03 below with it.", "The hull is built from a list of measured and predicted phases of these elements, in the same method. Most of those were relaxed by a learned potential and then loosely by DFT, which in a few left the potential's cell as it was.", "Without spin–orbit coupling, which lowers free atoms of Tl, Pb, Bi and Po, the cohesive energy is too high.", "A label such as Tl1 counts that element's sites, in the structure's order.", "The formation energy is relative to hcp Tl, fcc Pb, rhombohedral Sb and orthorhombic S₈.", "Our list of phases has no other structure of this formula, so none was compared.", "Without spin–orbit coupling, the gap in r²SCAN+rVV10 of a compound of Pb, Bi or Po can be far wider than the real one, as it is in PbTe and Bi₂Te₃."], "caution": "Some of these results are doubtful; see the notes after them.", "values": {"formation_energy_eV_per_atom": -0.449, "energy_above_hull_meV_per_atom": 32, "cohesive_energy_eV_per_atom": 3.33, "band_gap_eV": 0.21, "gap_is_direct": false, "least_direct_gap_eV": 0.51, "density_g_per_cm3": 7.07, "volume_Å3_per_atom": 26.24, "magnetic_order": "none", "formation_energy_with_spin_orbit_eV_per_atom": -0.372, "band_gap_with_spin_orbit_eV": 0.18, "least_direct_gap_with_spin_orbit_eV": 0.49, "dimensions_of_bonding": 3, "is_polar": false, "nearest_neighbours_Å": {"Sb–S": 2.53, "Pb–S": 2.92, "Tl–S": 3.04}, "neighbours": {"Tl1": "6 S (4 at 3.12 and 2 at 3.33 Å) [TlS₆ octahedron, angles 69 to 111°]", "Tl2": "6 S (2 at 3.04, 2 at 3.08 and 2 at 3.34 Å) [TlS₆ octahedron, angles 72 to 102°]", "Pb": "6 S (2 at 2.92, 2 at 2.94 and 2 at 3.03 Å) [PbS₆ octahedron, angles 76 to 98°]", "Sb": "6 S (4 at 2.53 and 2 at 2.62 Å) [SbS₆ octahedron]", "S1": "1 Sb at 2.62 Å, 2 Pb at 3.03 Å and 3 Tl (2 at 3.04 and 1 at 3.33 Å)", "S2": "1 Sb at 2.53 Å, 2 Pb at 2.92 and 2.94 Å and 3 Tl (1 at 3.08, 1 at 3.12 and 1 at 3.34 Å)"}, "shortest_distances_of_other_pairs_Å": {"Tl–Tl": 3.9, "Pb–Pb": 3.99}, "lowest_mixture_of_other_formulas": [{"formula": "Tl3SbS4", "space_group": "P-1", "share_of_atoms": 0.667, "formation_energy_eV_per_atom": -0.387, "structure_is_from": "the Materials Project"}, {"formula": "PbS", "space_group": "Fm-3m", "share_of_atoms": 0.333, "formation_energy_eV_per_atom": -0.671, "structure_is_from": "the Materials Project"}], "energy_above_that_mixture_meV_per_atom": 32}, "structure": {"cell": {"a": 7.259, "b": 12.113, "c": 7.503, "beta": 107.32}, "sites": [["Tl", "2a", 0, 0, 0], ["Tl", "4g", 0, 0.322, 0], ["Pb", "4h", 0, 0.1646, 0.5], ["Sb", "2d", 0, 0.5, 0.5], ["S", "4i", 0.2894, 0, 0.7289], ["S", "8j", 0.211, 0.354, 0.7026]], "relaxed_in": "r²SCAN+rVV10", "before_relaxation": {"source": "a calculated one from the Alexandria database", "space_group": "C2/m", "cell": {"a": 7.324, "b": 12.365, "c": 7.637, "beta": 107.77}, "sites": [["Tl", "2a", 0, 0, 0], ["Tl", "4g", 0, 0.3265, 0], ["Pb", "4h", 0, 0.1659, 0.5], ["Sb", "2d", 0, 0.5, 0.5], ["S", "4i", 0.2872, 0, 0.7224], ["S", "8j", 0.2116, 0.3549, 0.702]]}}, "notes_on_the_results": {"notes": ["With a gap as narrow as this crystal's, r²SCAN+rVV10 can put the wrong valley lowest, as it does in Ge.", "Through its 6 S, each Tl shares edges with 6 Tl, 4 Pb and 2 Sb, and corners with 4 Pb and 2 Sb. Through its 6 S, Pb shares edges with 6 Tl, 3 Pb and 3 Sb, and corners with 6 Tl. Through its 6 S, Sb shares edges with 6 Tl and 6 Pb, and corners with 6 Tl.", "No moments survive from a start with parallel spins.", "The band gap is indirect, from the zone-boundary point k = (0.5, 0.5, 0) to the zone-boundary point k = (0, 1, 0.5). The least direct gap lies at a point near k = (0.55, 0.25, 0.08). Here k is in the reciprocal axes of the conventional cell.", "Spin–orbit coupling changes the gap by at most a third, and on average narrows the direct gaps by under a third of the least one, so the bands are taken not to be inverted by it."], "on_the_method": {"known_error": "On compounds with a large volume per atom in our tests, it missed measured formation enthalpies by 0.06 eV per atom and volumes by 1.7% on average. Its competing phases and elements may have used any of our builds. Put on one zero, their energies agreed within 0.13 meV per atom in nine of ten, but about one magnetic run in fifty ended in another state."}}, "run_times": {"relaxation_and_ground_state": ["The learned potential PET-MAD, first guess at the structure, which DFT may not use (12 atoms): 11 s on 4 vCPUs (AMD EPYC).", "r²SCAN+rVV10 single point, 2 runs (12 atoms): 16 s (36 k-points) and 25 s (30 k-points, spin-polarised) on 4 vCPUs (Intel Xeon).", "r²SCAN+rVV10 relaxation, 2 runs (12 atoms): 5 s (135 k-points, 2 steps) and 18 s (63 k-points, 7 steps) on 16 vCPUs.", "r²SCAN+rVV10 single point with band energies, 3 runs (12 atoms, 84 k-points): from 8 s (bands at 142 k-points) to 15 s (bands at 53 k-points) on 16 vCPUs, summing to 34 s.", "r²SCAN+rVV10+SOC single point with band energies, 2 runs (12 atoms, 36 k-points): 10 s (bands at 12 k-points) and 19 s (with a search for the band edges over many further k-points) on 16 vCPUs (Intel Xeon).", "Together these used 26 vCPU-minutes."]}}